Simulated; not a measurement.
{"formula": "ZnCr5Se8", "space_group": "F-43m", "property": "magnetocrystalline anisotropy and orbital moments", "method": {"name": "r²SCAN with spin–orbit coupling, by second variation with a local stand-in for r²SCAN's exchange–correlation kernel in the spins' response", "program": "dft", "known_error": "We haven't tested its orbital moments against measurements."}, "notes": ["Orbital moments are means over a site's atoms, within atomic spheres, in second variation, and positive where parallel to the atom's spin.", "The finest k-mesh has 125 points, with 164 empty bands and a smearing of 0.1 eV.", "An element's sites are numbered as they come in the structure.", "The remaining notes are on the crystal's structure and ground state.", "Without a U, r²SCAN can turn an insulating sulfide or selenide with moments into a metal, as r²SCAN did GaV₄S₈ in our tests, though most such metals had no gap in HSE06 either.", "r²SCAN can give a metal moments that are too large, or that the real one lacks, and can choose the wrong order.", "r²SCAN's large moments on Cr made several metals' volumes over 5% too large in our tests."], "caution": "The crystal's structure or ground state is in some doubt; see the notes after the results.", "structure": {"cell": {"a": 10.573}, "sites": [["Zn", "4a", 0, 0, 0], ["Cr", "4c", 0.25, 0.25, 0.25], ["Cr", "16e", 0.625, 0.625, 0.625], ["Se", "16e", 0.3847, 0.3847, 0.3847], ["Se", "16e", 0.8656, 0.8656, 0.8656]], "relaxed_in": "r²SCAN", "starting_structure": "a calculated one from the Alexandria database"}, "values": {"anisotropy_constant_MJ_per_m3": null, "spin_magnetisation_T": 0.63, "orbital_moments_μB": {"spins along a": {"Cr2": -0.007, "Se1": 0.007, "Se2": 0.006}}}, "ground_state": {"method": "r²SCAN", "program": "dft", "energy_above_hull_meV_per_atom": 27, "magnetic_order": "ferromagnetic"}, "notes_on_the_results": {"notes": ["Spin–orbit coupling is added to the collinear state by second variation. In r²SCAN the spin moments within atomic spheres are Cr1 3.42, Cr2 3.03, Se1 −0.16, Se2 −0.11 μB.", "The crystal and its order are cubic, so to second order in the coupling no direction is favoured. The fourth-order constant that is left isn't calculated. In a metal it is usually some hundredths of a MJ/m³, but can be much more where an atom has a large orbital moment.", "The remaining notes are on the crystal's structure and ground state.", "The gap depends on the magnetic order: on the k-points of the final runs in r²SCAN, an order with opposed spins at +19.4 meV per Cr has a gap of about 0.4 eV, where the given order has none.", "The Cr ions lie on a symmetry axis and, by a rough count from the net moment, may have their d level partly filled, and no run started from a Jahn–Teller distortion that alternates from ion to ion. So r²SCAN could have missed a gap that needs such a distortion, or an order of the orbitals or charges.", "The ground state's Fermi level lies about 0.4 eV below a gap of about 0.3 eV, with 1 hole between them for every 14 atoms."]}, "run_times": {"this_property": ["r²SCAN single point with force-theorem magnetic anisotropy (14 atoms, 5×5×5 k-mesh, spin-polarised): 1.9 min on 4 vCPUs (AMD EPYC)."]}}